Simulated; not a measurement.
{"formula": "CuCrO2", "space_group": "R-3m", "property": "relaxed structure and ground state", "method": {"name": "B3LYP", "program": "dft", "in_general": "The crystal is relaxed with density functional theory in a plane-wave PAW code, using B3LYP, a hybrid functional that was fitted to molecules, with a fifth of exact exchange, with spin. DFT starts from a learned potential's guess (PET-MAD or PET-OMat) where that lies near the starting structure, and from the starting structure too where the guess goes far. A few collinear magnetic orders are tried wherever a moment survives, and the relaxation keeps the starting symmetry unless such an order lowers it. All this is at 0 K, for perfectly ordered crystals, without zero-point energy, spin–orbit coupling, a Hubbard U or long-range dispersion forces. Here r²SCAN relaxes each crystal first and searches its magnetic orders. B3LYP then relaxes it again on a coarser k-mesh, and its energy is corrected to the usual mesh by the change that r²SCAN shows between the two. In HSE06, where we tested it, that leaves an error of about 2 meV per atom in an insulator, and up to 20 in a metal. Where both functionals give a crystal no moments and a gap of over 0.15 eV, and r²SCAN shows that the coarser mesh displaces its structure, that is corrected in the same way."}, "values": {"volume_Å3_per_atom": 11.27, "density_g_per_cm3": 5.43, "formation_energy_eV_per_atom": -1.861, "band_gap_eV": 3.62, "least_direct_gap_eV": 3.85, "magnetic_order": "antiferromagnetic", "net_spin_moment_μB_per_formula_unit": 0.0, "largest_atomic_spin_moment_μB": 2.47}, "structure": {"cell": {"a": 3.017, "c": 17.16}, "sites": [["Cu", "3a", 0, 0, 0], ["Cr", "3b", 0, 0, 0.5], ["O", "6c", 0, 0, 0.1084]], "relaxed_in": "B3LYP", "starting_structure": "a measured one from the Crystallography Open Database", "before_relaxation": {"space_group": "R-3m", "cell": {"a": 2.973, "c": 17.1}, "sites": [["Cu", "3a", 0, 0, 0], ["Cr", "3b", 0, 0, 0.5], ["O", "6c", 0, 0, 0.1079]]}}, "measured": ["Measured at an unlisted temperature: a = 2.973 Å and c = 17.100 Å (Zeitschrift für Kristallographie 211, 482, 1996; COD 8104066). The relaxed volume is 3.3% larger. In the measured cell, the relaxed fractional coordinates put every atom within 0.01 Å of its measured place."], "notes_on_the_results": {"notes": ["Relaxed CuCrO₂: space group R-3m, 4 atoms in the primitive cell, 11.27 Å³ per atom, 5.43 g/cm³", "Neighbours: Cu has 2 O at 1.86 Å (180° apart). Cr has 6 O at 2.01 Å [CrO₆ octahedron, angles 83 to 97°]. O has 1 Cu at 1.86 Å and 3 Cr at 2.01 Å. The shortest Cu–Cu distance is 3.02 Å, Cr–Cr 3.02 Å and Cu–Cr 3.35 Å.", "Formation energy: −1.861 eV per atom, from fcc Cu (space group Fm-3m), antiferromagnetic bcc Cr (space group Im-3m) and O₂ molecules.", "Magnetism: antiferromagnetic, with no net moment. Spins are opposed in 2/3 of the Cr–Cr pairs at 3.02 Å. The spins form (110) layers 1.5 Å apart, two up and two down. The moments within atomic spheres, whose radii are about 0.4 of each atom's shortest bond and so grow with it, are Cr ±2.47 μB. r²SCAN searched the magnetic orders from ten collinear starts, and its best with opposed spins was then relaxed in B3LYP, as were parallel spins. In B3LYP it lies 7.5 meV per Cr below them. In r²SCAN itself, the best order with opposed spins lies 17.2 meV per Cr below parallel spins.", "This order strains the crystal by up to 0.2%, which is averaged out in the structure above.", "r²SCAN had relaxed the crystal to 10.82 Å³ per atom.", "Band gap (B3LYP): 3.62 eV, indirect. The least direct gap is 3.85 eV. That is in the zone of the magnetic cell, which is 4 times as large as the crystal's primitive cell and folds its bands. On this structure r²SCAN's gap is 1.92 eV, and its least direct gap is 2.15 eV."]}, "run_times": {"this_calculation": ["r²SCAN single point, 18 runs: from 1 s (4 atoms, 196 k-points, light settings) to 27 s (16 atoms, 64 k-points, spin-polarised) on 4 vCPUs, summing to 2.8 min.", "r²SCAN single point, 4 runs (spin-polarised): from 8 s (16 atoms, 64 k-points, light settings) to 34 s (16 atoms, 400 k-points) on 16 vCPUs, summing to 81 s.", "r²SCAN relaxation, 2 runs (spin-polarised): 13 s (4 atoms, 256 k-points, 7 steps) and 26 s (8 atoms, 100 k-points, 8 steps) on 4 vCPUs (AMD EPYC).", "r²SCAN relaxation (16 atoms, 60 k-points, spin-polarised, 6 steps): 34 s on 16 vCPUs (AMD EPYC).", "B3LYP single point, 4 runs (spin-polarised): from 31 s (4 atoms, 256 k-points) to 3.1 min (16 atoms, 64 k-points) on 16 vCPUs (AMD EPYC), summing to 7.1 min.", "PBEsol+U single point, 2 runs (spin-polarised): 2 s (4 atoms, 50 k-points) and 6 s (16 atoms, 20 k-points) on 4 vCPUs (AMD EPYC).", "B3LYP relaxation, 2 runs (spin-polarised): 4.4 min (4 atoms, 256 k-points, 7 steps) and 12 min (16 atoms, 64 k-points, 6 steps) on 16 vCPUs (AMD EPYC).", "r²SCAN single point with band energies, 3 runs (16 atoms, 210 k-points, spin-polarised): from 22 s (bands at 30 k-points) to 66 s (bands at 54 k-points) on 16 vCPUs (AMD EPYC), summing to 1.9 min.", "B3LYP single point with band energies (16 atoms, 36 k-points, bands at 7 k-points, spin-polarised): 2.4 min on 16 vCPUs (AMD EPYC).", "Together these used 8.1 vCPU-hours."]}}